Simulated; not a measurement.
{"formula": "SrTe2F10", "space_group": "C2/c", "property": "lattice thermal conductivity", "of": {"temperature_K": 600}, "method": {"name": "the phonons' Boltzmann equation with three-phonon, four-phonon and isotope scattering, and wave-like tunnelling between branches, on forces from r²SCAN+rVV10", "program": "The DFT code, phono3py 4.13 and FourPhonon 1.3, with our own scripts for the force constants", "known_error": "In our tests near 300 K, some in PBEsol, crystals that were too anharmonic for this method or had imaginary modes came out at 0.3 to 4 times the measured value."}, "notes": ["The crystal is taken as perfectly ordered, and any mixing of its elements on one kind of site, as in a solid solution, would usually lower the conductivity, and greatly if their masses differ widely.", "An element's sites are numbered in the order in which the structure lists them.", "Wavevectors q are in the reciprocal axes of the conventional cell.", "The values leave out spin–orbit coupling.", "The remaining notes are on the crystal's structure and ground state.", "The gap of a halide in r²SCAN+rVV10 is typically 25 to 35% too narrow, by our tests."], "caution": "Some of these results are doubtful; see the notes after them.", "structure": {"cell": {"a": 16.938, "b": 4.642, "c": 9.758, "beta": 110.91}, "sites": [["Sr", "4e", 0, 0.0509, 0.25], ["Te", "8f", 0.1578, 0.4648, 0.5598], ["F", "8f", 0.0587, 0.251, 0.5502], ["F", "8f", 0.0692, 0.4181, 0.8636], ["F", "8f", 0.1055, 0.2657, 0.1567], ["F", "8f", 0.1653, 0.1006, 0.4532], ["F", "8f", 0.2019, 0.2629, 0.7459]], "relaxed_in": "r²SCAN+rVV10", "starting_structure": "a calculated one from the Open Quantum Materials Database"}, "values": {"conductivity_W_per_m_K": null}, "ground_state": {"method": "r²SCAN+rVV10", "program": "dft", "energy_above_hull_meV_per_atom": 0, "magnetic_order": "none"}, "notes_on_the_results": {"notes": ["The conductivity isn't settled, since at 600 K the calculated widths of its phonons are on average 21.2% of their frequencies, counting none as over 100%, and we trust this perturbation theory only up to 8%. Without four-phonon scattering, whose calculated rates are unsure once they are so high, the mean width would be 11.7%. The fitted force constants give no imaginary phonon.", "Much of the heat would pass by tunnelling between modes, which this method overestimates in a crystal of weakly bound layers, chains or molecules. The solution itself came to 0.68 W/(m K), as a mean over directions. That and the figures below may be far off, and count as no values. In our tests, crystals that were too anharmonic mostly came out at 0.4 to 0.9 times their measured conductivities, but CuI at 4 times. The force constants were fitted to the forces in 70 randomly displaced supercells, with Born charges found by perturbation theory with r²SCAN.", "By direction, the solution came to 0.61 W/(m K) along a, 0.70 along b and 0.71 along c, and its principal values are 0.61, 0.70 and 0.73. The lowest lies 5° from a. The lowest isn't settled, since much of it is tunnelling between modes, which this method overestimates across weakly bound layers or chains.", "The heat capacity is 2.87 MJ/(m³ K). In displacements as large as classical thermal motion's, the cubic forces are 24% of the harmonic ones. The strongest bonds set that figure, which says little of a loosely held atom. Over all the modes, most of which carry little heat, the phonons' widths are on average 21.2% of their frequencies, and would be 11.7% without four-phonon scattering. Four-phonon collisions make 34% of the scattering of those that carry the heat.", "Half of the heat is carried by phonons below 50 cm⁻¹, and nine tenths below 532, in a spectrum that reaches 633 and whose widest gap runs from 302 to 336. Half is carried by free paths of over 0.60 nm, in modes that hold 1.6% of the heat capacity. Half is carried by phonons that are faster than 1.6 km/s, and half by those that live longer than 0.34 ps. These medians follow whichever modes still carry the heat, so more scattering can raise them.", "By frequency, in steps of 100 cm⁻¹ from zero, the shares of the heat are 61, 9, 9, 2, 7 and 10%, with 2% above 600. By branch, counted from the lowest at each wavevector, the first 6 carry 15, 18, 14, 3, 2 and 2%, and the other 72 together 46%.", "These are the 8 modes with the largest shares of the heat on this mesh of 270 wavevectors, each with its number of equivalent wavevectors, its frequency, speed and lifetime, and their joint share: branch 3 at q = (0, 1/9, 0), ×2, 31 cm⁻¹, 3.8 km/s, 1.8 ps, 3.0%; branch 1 at q = (0, 0, 1/5), ×2, 14 cm⁻¹, 2.2 km/s, 5.0 ps, 2.4%; branch 3 at q = (1/3, 0, 0), ×2, 24 cm⁻¹, 3.2 km/s, 2.4 ps, 2.3%; branch 3 at q = (0, 0, 1/5), ×2, 23 cm⁻¹, 3.0 km/s, 2.3 ps, 2.1%; branch 2 at q = (1/3, 0, 0), ×2, 15 cm⁻¹, 2.0 km/s, 5.4 ps, 2.0%; branch 2 at q = (1/3, 0, −1/5), ×2, 14 cm⁻¹, 1.7 km/s, 6.3 ps, 1.9%; branch 1 at q = (1/3, 0, 0), ×2, 13 cm⁻¹, 2.3 km/s, 3.2 ps, 1.6%; branch 3 at q = (1/3, 0, −1/5), ×2, 27 cm⁻¹, 3.1 km/s, 1.6 ps, 1.6%. The modes nearest Γ also stand for the longer waves that the mesh misses, so their shares, and those of the lowest frequencies, depend on the mesh. The four-phonon rates are sampled at random, so the lifetime and share of a mode that is scattered mostly that way can be far off.", "It would be 14% higher without four-phonon scattering, the same with one isotope of each element, and the same by relaxation times. Tunnelling between modes gives 79% of it, or 0.54 W/(m K), which is left out of the shares of the heat above. Our own correction for the longest sound waves, which phono3py's mesh samples poorly, gives 3% of the conductivity. In grains of 100 nm, whose walls scatter every phonon, it is 0.68 W/(m K), or 100% as much. That includes 0.54 W/(m K) of tunnelling, which was calculated again with the walls' scattering added to the modes' widths. Of the heat in those grains, tunnelling aside, half is carried below 53 cm⁻¹ and nine tenths below 533, and the lowest three branches carry 46%. Tunnelling isn't calculated again for the mean values without four-phonon scattering and with one isotope of each element, but is held at 0.54 W/(m K).", "By the fitted force constants, the lowest optical mode at Γ is 44 cm⁻¹, with 45% of its kinetic energy on Te, 39% on F (12% on F4 and 10% on F2) and 15% on Sr; and the lowest mode of the waves that double the cell, at q = (1, 0, 1/2), is 31 cm⁻¹, with 49% of its kinetic energy on Te, 39% on F and 13% on Sr. Under 40 cm⁻¹ the fit can be off by tens of cm⁻¹, and can hide a weak instability. A mode can be low because its atoms are heavy, so these shares needn't show which atom is held most loosely.", "At 600 K its phonons are strongly damped. Heat then also shifts their frequencies, which is left out, and can change the value by a third or more.", "A separate calculation of its harmonic spectrum, by frozen waves, found no imaginary mode at its own wavevectors."]}, "run_times": {"this_property": ["Drawing of randomly displaced supercells: 4 s on 4 vCPUs (AMD EPYC).", "r²SCAN+rVV10 single point, 74 runs: from 11 s (78 atoms, 4 k-points) to 45 s (130 atoms, 8 k-points) on 16 vCPUs, summing to 24 min.", "r²SCAN DFPT permittivity and Born charges with their ground state (26 atoms, 36 k-points, further k-points of its own for the field's response): 22 s on 16 vCPUs (AMD EPYC).", "phono3py and FourPhonon, phonon Boltzmann transport with three-phonon scattering and randomly sampled four-phonon processes, after a fit of force constants to given forces (26 atoms, 270 three-phonon q-points): 7.4 min on 16 vCPUs (AMD EPYC).", "Together these used 8.3 vCPU-hours."]}}